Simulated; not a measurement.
{"formula": "LaI2", "space_group": "I4/mmm", "property": "Bader charges", "method": {"name": "r²SCAN+rVV10, with Bader's analysis of the density", "program": "our DFT code", "known_error": "In our tests on over 100 crystals, our DFT code's and VASP's mean charges of an element differed by 0.01 e in the median, and by about 0.3 e at most, in perchlorates, where our DFT code's match a calculation with all the electrons."}, "notes": ["A Bader charge is not an oxidation state: in a salt it's usually smaller, and in an alloy it also counts how the atoms share the space.", "Our own script averages the atoms' charges, and gives any maximum of the density on a bond between two like atoms of a non-metal or metalloid to those atoms.", "Electrons between the atoms, as in an electride, count as an atom's unless the density has a maximum there.", "The values leave out spin–orbit coupling.", "The remaining notes are on the crystal's structure and ground state.", "A real form can lie above another if it is made at high pressure or temperature. DFT can also misrank two forms, as r²SCAN puts rutile above anatase, and hcp Co above bcc."], "caution": "The crystal's structure or ground state is in some doubt; see the notes after the results.", "structure": {"cell": {"a": 3.934, "c": 14.016}, "sites": [["La", "2a", 0, 0, 0], ["I", "4e", 0, 0, 0.3648]], "relaxed_in": "r²SCAN+rVV10", "starting_structure": "a measured one from the Crystallography Open Database"}, "values": {"mean_charges_e": {"La": 1.41, "I": -0.71}, "mean_basin_volumes_Å3": {"La": 25.0, "I": 41.7}}, "ground_state": {"method": "r²SCAN+rVV10", "program": "our DFT code", "energy_above_hull_meV_per_atom": 9, "magnetic_order": "none"}, "notes_on_the_results": {"notes": ["The remaining notes are on the crystal's structure and ground state.", "The crystal lies 9 meV per atom above another structure of this formula, one built by analogy with a form of LaBr₂, in space group P6_3/mmc."]}, "run_times": {"this_property": ["Our DFT code, r²SCAN+rVV10 single point with Bader charges (3 atoms, 1,944 k-points): 19 s on 4 vCPUs (AMD EPYC)."]}}